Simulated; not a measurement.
{"formula": "InAlP2", "space_group": "I-42d", "property": "effective masses", "method": {"name": "r²SCAN without spin–orbit coupling or phonons, as the bare bands' conductivity masses, averaged over each edge's carriers at 300 K", "program": "The DFT code and BoltzTraP2 26.3.1", "known_error": "In our tests against HSE06 with spin–orbit coupling, r²SCAN's mean masses were 8% off for the electrons of 12 semiconductors and 13% off for the holes of nine, which were mostly too light."}, "notes": ["A carrier's mass is the harmonic mean over directions.", "The distance to the next band is the least at one k-point, among the states within 0.1 eV of the edge.", "Spin–orbit coupling on its heavy atoms can change the masses markedly.", "The remaining notes are on the crystal's structure and ground state.", "The gap in r²SCAN is typically 20 to 30% too narrow, by our tests."], "structure": {"cell": {"a": 5.691, "c": 11.327}, "sites": [["In", "4a", 0, 0, 0], ["Al", "4b", 0, 0, 0.5], ["P", "8d", 0.2773, 0.25, 0.125]], "relaxed_in": "r²SCAN", "starting_structure": "a calculated one from the Alexandria database"}, "values": {"electron_mass_mₑ": 0.37, "electron_masses_by_direction_mₑ": {"in the ab plane": 0.28, "along c": 1.2}, "electron_density_of_states_mass_mₑ": 0.45, "effective_density_of_conduction_states_at_300_K_per_cm3": 7.7e+18, "conduction_bottom_at": "Γ", "distance_to_the_next_conduction_band_eV": 0.34, "hole_mass_mₑ": 0.57, "hole_masses_by_direction_mₑ": {"in the ab plane": 0.58, "along c": 0.56}, "hole_density_of_states_mass_mₑ": 1.2, "effective_density_of_valence_states_at_300_K_per_cm3": 3.3e+19, "valence_top_at": "Γ", "distance_to_the_next_valence_band_eV": 0.0}, "ground_state": {"method": "r²SCAN", "program": "dft", "energy_above_hull_meV_per_atom": 0, "magnetic_order": "none"}, "run_times": {"this_property": ["r²SCAN single point with band energies (8 atoms, 75 k-points, bands at 38 k-points): 17 s on 4 vCPUs (Intel Xeon).", "r²SCAN single point with band energies, 5 runs (8 atoms, 75 k-points): from 7 s (bands at 320 k-points) to 14 s (bands at 250 k-points) on 16 vCPUs, summing to 56 s.", "BoltzTraP2, band interpolation and Boltzmann transport (8 atoms, 7 bands, 682 irreducible k-points): 16 s on 4 vCPUs (Intel Xeon).", "Together these used 17 vCPU-minutes."]}}